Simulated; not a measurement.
{"material": "amorphous Zn₆₉In₃₁ oxide", "nominal_atomic_percent": {"In": 14.39, "O": 53.6, "Zn": 32.02}, "how_its_cells_were_made": "The learned potential PET-MAD-S 1.6 cooled 6 melts of about 98 atoms (starting temperature 2800 to 2900 K) at 61 to 65 K/ps, with its pressure corrected to DFT's, to 45% of their starting temperature, and then to 300 K in a few ps. VASP, in r²SCAN+rVV10 without spin, then relaxed each glass's atoms and volume at 0 K. Springs kept the hot anions from pairing. So fast a quench leaves more disorder than a real glass has, and the composition may really crystallise or unmix.", "cell": "Number 1 of 6. One cell's values scatter about the glass's.", "atoms_in_the_cell": {"In": 14, "O": 53, "Zn": 32}, "structure": {"method": "A learned potential's quench, last relaxed in r²SCAN+rVV10 by our DFT code.", "cubic_cell_side_angstrom": 10.824, "positions_angstrom": {"In": [[10.25, 6.74, 7.16], [0.39, 10.73, 4.62], [5.4, 0.76, 3.09], [7.55, 4.84, 6.4], [8.52, 9.78, 9.45], [3.5, 9.7, 10.51], [2.29, 1.57, 0.92], [9.94, 5.13, 4.09], [1.72, 7.43, 4.79], [0.53, 4.12, 9.55], [2.34, 2.67, 4.11], [5.22, 2.55, 5.93], [1.99, 4.7, 6.7], [4.82, 5.69, 5.58]], "O": [[9.11, 5.11, 7.67], [0.3, 4.11, 2.69], [9.53, 0.87, 5.47], [7.44, 9.01, 5.3], [5.93, 3.88, 7.39], [8.78, 7.8, 8.5], [1.56, 0.17, 6.53], [3.78, 0.27, 1.52], [7.37, 10.12, 7.73], [2.51, 6.55, 2.97], [10.55, 2.53, 8.24], [3.55, 3.99, 5.42], [4.46, 1.18, 7.38], [0.98, 5.81, 8.27], [3.0, 3.21, 2.1], [2.01, 9.4, 4.27], [6.89, 10.65, 1.81], [6.06, 2.45, 1.99], [2.3, 3.37, 8.39], [9.85, 9.53, 3.43], [4.51, 8.04, 0.9], [1.07, 2.93, 5.76], [10.54, 6.76, 2.44], [6.21, 4.23, 4.8], [0.46, 2.38, 0.22], [8.92, 3.62, 5.18], [5.4, 6.98, 4.07], [5.29, 9.34, 9.5], [8.84, 1.69, 2.36], [2.66, 0.72, 9.84], [4.52, 9.29, 6.54], [3.91, 1.33, 4.57], [8.25, 0.96, 10.15], [3.05, 6.66, 6.23], [1.14, 1.22, 3.04], [0.57, 5.81, 5.45], [5.39, 5.2, 1.86], [9.59, 4.84, 10.42], [1.57, 5.71, 0.26], [7.41, 7.65, 2.01], [4.12, 6.4, 8.93], [6.29, 6.57, 6.82], [1.8, 9.13, 1.01], [4.78, 3.28, 10.08], [10.58, 10.37, 9.08], [2.29, 8.59, 8.91], [8.24, 5.06, 2.55], [0.08, 8.49, 6.19], [6.69, 5.99, 10.05], [8.71, 6.55, 5.06], [6.68, 1.28, 4.89], [9.42, 9.4, 0.56], [4.86, 9.57, 3.38]], "Zn": [[9.25, 8.46, 4.92], [2.0, 4.86, 1.98], [3.81, 2.12, 8.97], [1.36, 7.33, 1.51], [1.46, 1.8, 7.54], [5.52, 8.74, 4.97], [8.45, 5.93, 9.31], [2.29, 6.64, 9.54], [0.41, 9.66, 10.71], [6.63, 4.0, 2.98], [8.78, 10.57, 2.18], [7.81, 0.0, 5.95], [9.94, 5.21, 1.35], [4.37, 6.75, 2.4], [5.98, 8.98, 1.79], [9.29, 8.08, 1.97], [7.29, 8.15, 7.15], [3.0, 9.76, 2.7], [5.31, 4.78, 9.0], [3.77, 7.88, 7.64], [8.36, 2.03, 4.19], [10.02, 1.46, 9.72], [5.4, 7.45, 10.02], [10.57, 2.36, 2.08], [3.41, 10.77, 5.94], [10.02, 2.61, 6.41], [7.32, 1.55, 0.83], [5.47, 10.46, 7.96], [0.98, 9.57, 7.75], [7.05, 5.92, 1.09], [7.29, 6.73, 3.75], [4.68, 3.61, 1.06]]}}, "density": {"method": "The volume that VASP's r²SCAN+rVV10 gave after the learned potential's quench.", "known_error": "It was 4% from the measured density (root mean square) in 45 oxide glasses and dense films.", "g_per_cm3": 5.95}, "thermal_conductivity": {"method": "Calculated by the harmonic theory of Allen and Feldman, in r²SCAN+rVV10 without spin, by our plane-wave PAW DFT code. That relaxed the cell's atoms again at its volume, to 0.003 eV/Å, and found its force constants by perturbation theory, at 500 eV and Γ. They were interpolated to 4×4×4 wavevectors, with the long-ranged forces of the Born charges. A mode's diffusivity sums its couplings to the others by the heat flux, and we gave that sum's delta function a Gaussian's standard deviation of 0.96 meV, which is four spacings of the lower half of the modes. The modes have Bose–Einstein statistics, and the structure is frozen at every temperature. Anharmonicity, the long free paths of sound waves, any electrons' heat and a film's interfaces are left out.", "known_error": "It usually reads low, and it failed its check on films. For about 55 bulk oxide glasses at room temperature, it gave a median 0.8 of the measured value, and 0.65 to 1.1 for eight in ten. About a quarter of those were measured as diffusivities, which we multiplied by our own heat capacities. For 19 oxide and nitride films the median was 0.8 too, but that range was 0.5 to 1.6, and it predicted the changes between one laboratory's films no better than assuming none. In–Zn and In–Ga–Zn oxides read 0.45 to 0.75, and no oxide of Hf or Zr could be checked. Other temperatures are nearly unchecked, and the cold values can be much lower still, as Si₃N₄'s was at 100 K.", "at_300_k_w_per_m_k": 0.76, "along_x_y_and_z_at_300_k_w_per_m_k": [0.743, 0.776, 0.761], "by_temperature_w_per_m_k": {"100 K": 0.452, "150 K": 0.577, "200 K": 0.663, "250 K": 0.72, "300 K": 0.76, "400 K": 0.807, "500 K": 0.831, "600 K": 0.846}}, "dielectric_response": {"method": "Perturbation theory in r²SCAN+rVV10 by our DFT code, on a shifted 2×2×2 mesh, with the ions' part from the harmonic modes at Γ. One soft mode can dominate that part in a cell.", "known_error": "These weren't themselves checked against measurements. In 356 oxide cells both constants were a median 2% above those of a method in VASP, whose static constant erred by about 25% against measured oxides. That one was 1.6 to 1.8 times too high for five of nine films with much La or Zr, and only 0.4 to 0.6 of the four highest measured constants, those of Nb₂O₅, SrTa₂O₆, LaLuO₃ and a bismuth borate.", "electronic_dielectric_constant": 4.41, "static_dielectric_constant": 13.9, "mean_born_charges_e": {"In": 3.18, "O": -2.09, "Zn": 2.07}}, "run_times": ["r²SCAN+rVV10 relaxation, perturbation theory with a field and Allen–Feldman sums in our DFT code (99 atoms): 583 s on 16 vCPUs (AMD EPYC)."]}